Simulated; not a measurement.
{"formula": "Sr3Rh2Ga4", "space_group": "C2/m", "property": "electric field gradients and quadrupole couplings", "method": {"name": "r²SCAN", "program": "dft", "known_error": "In our tests on 74 crystals, 83 quadrupole couplings of various elements lay typically 10% from the measured ones, and within 25% four times in five, though small ones can be far off."}, "notes": ["The gradients are for atoms at rest. Vzz is the tensor's principal value of largest size. A coupling is the size of eQVzz/h, for the isotope's tabulated quadrupole moment Q (Stone, IAEA, INDC(NDS)-0833, 2021). A site's number counts its element's sites in the structure's order."], "caution": "Some of these results are doubtful; see the notes after them.", "structure": {"cell": {"a": 11.565, "b": 4.439, "c": 8.596, "beta": 104.76}, "sites": [["Sr", "2a", 0, 0, 0], ["Sr", "4i", 0.389, 0, 0.3103], ["Rh", "4i", 0.3038, 0, 0.6428], ["Ga", "4i", 0.1236, 0, 0.4054], ["Ga", "4i", 0.2752, 0, 0.9233]], "relaxed_in": "r²SCAN", "starting_structure": "a calculated one from the Alexandria database"}, "values": {"sites": {"Sr1": {"Vzz_1e21_V_per_m2": -4.36, "asymmetry": 0.42, "isotope": "87Sr", "quadrupole_coupling_size_MHz": 32.2, "highest_NQR_line_MHz": 5.29}, "Sr2": {"Vzz_1e21_V_per_m2": -2.64, "asymmetry": 0.97, "isotope": "87Sr", "quadrupole_coupling_size_MHz": 19.5, "highest_NQR_line_MHz": 2.98}, "Rh": {"Vzz_1e21_V_per_m2": -2.88, "asymmetry": 0.56}, "Ga1": {"Vzz_1e21_V_per_m2": 6.93, "asymmetry": 0.72, "Vzz_axis": "at 68° to its shortest bond (to Rh)", "isotope": "69Ga", "quadrupole_coupling_size_MHz": 28.6, "highest_NQR_line_MHz": 15.5}, "Ga2": {"Vzz_1e21_V_per_m2": -3.8, "asymmetry": 0.21, "Vzz_axis": "towards a neighbouring Rh", "isotope": "69Ga", "quadrupole_coupling_size_MHz": 15.7, "highest_NQR_line_MHz": 7.91}}}, "ground_state": {"method": "r²SCAN", "program": "dft", "energy_above_hull_meV_per_atom": 70, "magnetic_order": "none"}, "notes_on_the_results": {"notes": ["By Löwdin's projections, Ga1's p orbital along the axis of Vzz holds 0.66 electrons, and the two across it 0.72 each on average; Ga2's p orbital along the axis of Vzz holds 0.74 electrons, and the two across it 0.75 each on average. These counts move charge from anions to cations, so they compare only between sites with like neighbours, and to about 0.03 electron. In our tests an imbalance of under 0.2 electron followed the gradient poorly.", "At Sr1, Sr2 and Rh, a coarser mesh of k-points may change the gradient by up to a quarter, or by 0.04 × 10²¹ V/m² where it is small.", "Where the asymmetry is near 1, Vzz's sign and axis say little."]}, "run_times": {"this_property": ["r²SCAN single point with electric field gradients, 2 runs (9 atoms): 24 s (972 k-points) and 40 s (1,920 k-points) on 16 vCPUs (AMD EPYC).", "r²SCAN single point (9 atoms, 480 k-points): 26 s on 16 vCPUs (AMD EPYC).", "Together these used 24 vCPU-minutes."]}}